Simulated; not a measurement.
{"formula": "EuBi3O4Cl3", "space_group": "I4mm", "property": "Mössbauer parameters", "of": {"nucleus": "151Eu"}, "method": {"name": "r²SCAN+rVV10", "program": "dft", "known_error": "In our tests its isomer shifts missed 26 measured ones by 1.3 mm/s on average, of a range of 14."}, "notes": ["The parameters are for atoms at rest. Velocities are for the γ ray of 21.54 keV. The coupling is eQVzz, for the ground level's tabulated quadrupole moment Q of +903 mb (Stone, IAEA, INDC(NDS)-0833, 2021).", "The isomer shift is against EuF₃, from the density at the nucleus by a straight line that is fitted to the measured shifts of 26 sites. It spreads the shifts of Eu(II) about half as widely again as they are measured. For Eu(III) it has held only in oxides and a fluoride. Beside Cl and Br, r²SCAN left that ion partly divalent, and its shift 4 mm/s too low. We haven't compared this nucleus's calculated couplings with measured ones.", "Spin–orbit coupling is left out, which can move the gradients at and beside Eu and Bi. In our tests it moved some heavy elements' by next to nothing, and Bi's in Bi₂Se₃ by over half.", "The gradients are those of the magnetic state, whose order, uneven filling of the orbitals or slight distortion can give a site a gradient or an asymmetry that the structure's symmetry forbids.", "In a metal, Eu that is really trivalent or of intermediate valence can come out too nearly divalent, with a shift that is several mm/s too low.", "The remaining notes are on the crystal's structure and ground state.", "r²SCAN puts Eu's filled 4f levels too high, which narrows the gap of a compound of divalent Eu or closes it, and its volume can be 5% too small.", "Without a U, r²SCAN+rVV10 can turn an insulating oxide or halide with moments into a metal."], "caution": "The crystal's structure or ground state is in some doubt; see the notes after the results.", "structure": {"cell": {"a": 3.949, "c": 26.212}, "sites": [["Eu", "2a", 0, 0, 0], ["Bi", "2a", 0, 0, 0.2649], ["Bi", "2a", 0, 0, 0.4079], ["Bi", "2a", 0, 0, 0.6725], ["O", "4b", 0, 0.5, 0.2204], ["O", "4b", 0, 0.5, 0.4462], ["Cl", "2a", 0, 0, 0.1237], ["Cl", "2a", 0, 0, 0.5455], ["Cl", "2a", 0, 0, 0.824]], "relaxed_in": "r²SCAN+rVV10", "starting_structure": "a calculated one, made by putting other elements into a structure from the Materials Project or the Crystallography Open Database and relaxing it with the learned potential PET-OMat"}, "values": {"sites": {"Eu": {"isomer_shift_mm_per_s": -8.1, "quadrupole_coupling_mm_per_s": null}}}, "ground_state": {"method": "r²SCAN+rVV10", "program": "dft", "energy_above_hull_meV_per_atom": 11, "magnetic_order": "ferromagnetic", "kind_of_order_is_decided_in_this_method": false}, "notes_on_the_results": {"notes": ["At Eu the calculation gives a quadrupole coupling eQVzz of +2.62 mm/s, from Vzz = +2.09 along c and η = 0, with Vzz in 10²¹ V/m².", "No quadrupole coupling is given as a value, since the f shell isn't half full, and this calculation can't be relied on for which of its orbitals are filled.", "No hyperfine field is given, since in our tests at Eu and Gd its contact part was 3 to 8 times the whole measured field.", "The remaining notes are on the crystal's structure and ground state.", "The magnetic order is undecided, since the lowest states are too close to rank with confidence.", "r²SCAN+rVV10 can choose the wrong magnetic order in a metal."]}, "run_times": {"this_property": ["r²SCAN+rVV10 single point with electric field gradients, 2 runs (11 atoms, spin-polarised): 56 s (484 k-points) and 95 s (1,024 k-points) on 16 vCPUs (Intel Xeon)."]}}